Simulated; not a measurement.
{"formula": "Li3Fe2HP4O14", "space_group": "P-1", "property": "relaxed structure and formation energy", "method": {"name": "r²SCAN+U (U = 2.5 eV on Fe)", "program": "dft", "known_error": "On oxides and halides with a U in our tests, it missed measured formation enthalpies by 0.03 eV per atom and volumes by 1% on average. Its competing phases and elements may have used any of our builds. Put on one zero, their energies agreed within 0.13 meV per atom in nine of ten, but about one magnetic run in fifty ended in another state."}, "notes": ["The hull is built from a list of measured and predicted phases of these elements, in the same method. Most of those were relaxed by a learned potential and then loosely by DFT, which in a few left the potential's cell as it was.", "The energies of the metals with a U, and of O₂, F₂ and Cl₂, each have a shift that is fitted to measured formation enthalpies.", "A label such as Li1 counts that element's sites, in the structure's order.", "The formation energy is relative to bcc Li, Fe's fitted energy, H₂ molecules, black P (measured enthalpies usually start from red P or else from white P, which lies higher) and O₂'s fitted energy.", "Its gap is called direct or indirect in the zone of the magnetic cell, which is twice as large as the crystal's primitive cell and folds its bands.", "In our tests on oxides, the gap in r²SCAN with a U missed measured ones by 0.5 eV on average, and was about as often too wide as too narrow.", "r²SCAN+U can choose the wrong magnetic order, or give one to a crystal that really has none."], "caution": "Some of these results are doubtful; see the notes after them.", "structure": {"cell": {"a": 4.949, "b": 4.895, "c": 12.68, "alpha": 84.66, "beta": 86.17, "gamma": 63.29}, "sites": [["Li", "1a", 0, 0, 0], ["Li", "2i", 0.2928, 0.1996, 0.428], ["Fe", "2i", -0.0138, 0.0797, 0.7493], ["H", "1c", 0, 0.5, 0], ["P", "2i", 0.3467, 0.4559, 0.6472], ["P", "2i", 0.3685, 0.3984, 0.8734], ["O", "2i", 0.0783, 0.7755, 0.6352], ["O", "2i", 0.2042, 0.2911, 0.9602], ["O", "2i", 0.2915, 0.7831, 0.123], ["O", "2i", 0.2544, 0.7407, 0.8638], ["O", "2i", 0.2789, 0.3074, 0.7626], ["O", "2i", 0.3547, 0.5324, 0.3415], ["O", "2i", 0.3548, 0.2327, 0.5721]], "relaxed_in": "r²SCAN+U (U = 2.5 eV on Fe)", "before_relaxation": {"source": "a calculated one from the Materials Project", "space_group": "P-1", "cell": {"a": 4.935, "b": 5.064, "c": 12.821, "alpha": 79.99, "beta": 80.76, "gamma": 62.8}, "sites": [["Li", "1a", 0, 0, 0], ["Li", "2i", 0.2537, 0.202, 0.4414], ["Fe", "2i", 0.0437, 0.0614, 0.7315], ["H", "1c", 0, 0.5, 0], ["P", "2i", 0.3792, 0.4347, 0.6425], ["P", "2i", 0.4004, 0.3982, 0.8683], ["O", "2i", 0.1198, 0.7529, 0.6215], ["O", "2i", 0.2234, 0.2994, 0.9636], ["O", "2i", 0.2546, 0.7926, 0.1336], ["O", "2i", 0.299, 0.7334, 0.8501], ["O", "2i", 0.3, 0.315, 0.7654], ["O", "2i", 0.3059, 0.5705, 0.3645], ["O", "2i", 0.3661, 0.1995, 0.5852]]}}, "values": {"formation_energy_eV_per_atom": -2.301, "energy_above_hull_meV_per_atom": 37, "band_gap_eV": 3.62, "gap_is_direct": false, "least_direct_gap_eV": 3.65, "density_g_per_cm3": 2.93, "volume_Å3_per_atom": 11.38, "magnetic_order": "antiferromagnetic", "kind_of_order_is_decided_in_this_method": true, "net_moment_μB_per_formula_unit": 0.0, "dimensions_of_bonding": 3, "is_polar": false, "nearest_neighbours_Å": {"H–O": 1.19, "P–O": 1.5, "Li–O": 1.91, "Fe–O": 2.01}, "neighbours": {"Li1": "6 O (2 at 2.06, 2 at 2.10 and 2 at 2.20 Å) [LiO₆ octahedron, angles 77 to 103°]", "Li2": "4 O at 1.91 to 2.05 Å [LiO₄ tetrahedron, angles 92 to 128°]", "Fe": "5 O at 2.01 to 2.21 Å", "H": "2 O at 1.19 Å (180° apart)", "P1 and P2": "4 O at 1.50 to 1.66 Å", "O1, O3, O4 and O6": "1 P at 1.50 to 1.53 Å, 1 Li at 2.00 to 2.20 Å and 1 Fe at 2.01 to 2.18 Å", "O2": "1 H at 1.19 Å, 1 P at 1.52 Å and 1 Li at 2.10 Å", "O5": "2 P at 1.65 and 1.66 Å (119° apart) and 1 Fe at 2.21 Å", "O7": "1 P at 1.50 Å and 2 Li at 1.91 and 2.05 Å"}, "shortest_distances_of_other_pairs_Å": {"Li–Li": 2.75, "Li–Fe": 3.17}, "lowest_mixture_of_other_formulas": [{"formula": "LiFe2P3O10", "space_group": "P2_1/m", "share_of_atoms": 0.333, "formation_energy_eV_per_atom": -2.332, "structure_is_from": "the Materials Project"}, {"formula": "Li2Fe3(P2O7)2", "space_group": "P2_1/c", "share_of_atoms": 0.319, "formation_energy_eV_per_atom": -2.342, "structure_is_from": "the Materials Project"}, {"formula": "Li4P2O7", "space_group": "P2_1/c", "share_of_atoms": 0.181, "formation_energy_eV_per_atom": -2.622, "structure_is_from": "the Materials Project"}, {"formula": "LiH2PO4", "space_group": "Pna2_1", "share_of_atoms": 0.167, "formation_energy_eV_per_atom": -2.031, "structure_is_from": "the Materials Project"}], "energy_above_that_mixture_meV_per_atom": 37}, "notes_on_the_results": {"notes": ["DFT reaches this structure both by itself and after a learned potential has taken the relaxation's first steps. No distortion of lower symmetry was looked for, except any that an order of spins or orbitals brings, so the crystal may be unstable against one.", "Through its 6 O, Li1 shares edges with 2 Fe, and corners with 6 P. Through its 4 O, Li2 shares an edge with 1 Li, and corners with 2 Fe and 4 P. Through its 5 O, Fe shares an edge with 1 Li, and corners with 2 Li and 6 P. Through its 4 O, P1 shares corners with 4 Li, 3 Fe and 1 P (P–O–P 119°). Through its 4 O, P2 shares corners with 3 Li, 3 Fe and 1 P (P–O–P 119°).", "No other structure of this formula was found to lie lower.", "Occupations of the d shells' natural orbitals, out of 1 for each spin, with U = 2.5 eV on Fe: Fe, majority 1.00 × 3, 0.99 × 2 and minority 0.99, 0.11, 0.05, 0.04, 0.03.", "The electrons with a U may settle in several states, and this is the lowest that a search found in this cell."]}, "run_times": {"relaxation_and_ground_state": ["The learned potential PET-OMat, first guess at the structure, which DFT may not use (24 atoms): 12 s on 4 vCPUs (AMD EPYC).", "r²SCAN+U single point, 31 runs (spin-polarised): from 6 s (24 atoms, 24 k-points, light settings) to 2.3 min (48 atoms, 96 k-points) on 16 vCPUs, summing to 13 min.", "r²SCAN+U single point (24 atoms, 24 k-points, light settings): 11 s on 4 vCPUs (Intel Xeon).", "r²SCAN+U search for the lowest filling of the orbitals, 2 runs (24 atoms, 12 k-points, spin-polarised, light settings): 4.0 to 4.4 min each on 4 vCPUs (Intel Xeon).", "r²SCAN+U search for the lowest filling of the orbitals (48 atoms, 6 k-points, spin-polarised, light settings): 16 s on 16 vCPUs (Intel Xeon).", "r²SCAN+U relaxation, 3 runs (24 atoms, spin-polarised): from 42 s (40 k-points, 10 steps) to 51 s (24 k-points, 9 steps) on 16 vCPUs (Intel Xeon), summing to 2.4 min.", "r²SCAN+U single point with band energies, 2 runs (48 atoms, 96 k-points, spin-polarised): 88 s (bands at 51 k-points) and 2.3 min (bands at 97 k-points) on 16 vCPUs (Intel Xeon).", "Together these used 5.8 vCPU-hours."]}}